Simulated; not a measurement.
{"material": "amorphous Co₈₂Hf₁₈", "nominal_atomic_percent": {"Co": 82.0, "Hf": 18.0}, "how_its_cells_were_made": "The learned potential PET-OMat-S 1.0 cooled 4 melts of about 100 atoms (starting temperature 1900 K) at 15 K/ps, with its pressure corrected to DFT's, to 45% of their starting temperature, and then to 300 K in a few ps. VASP, in r²SCAN at one k-point, with collinear spin from a ferromagnetic start, then relaxed each glass's atoms and volume at 0 K. So fast a quench leaves more disorder than a real glass has, and the composition may really crystallise or unmix.", "cell": "Number 2 of 4. One cell's values scatter about the glass's.", "atoms_in_the_cell": {"Co": 82, "Hf": 18}, "structure": {"method": "A learned potential's quench, relaxed in r²SCAN by VASP.", "cubic_cell_side_angstrom": 10.804, "positions_angstrom": {"Co": [[4.4, 9.27, 10.23], [5.3, 0.23, 1.05], [3.95, 5.44, 1.82], [4.57, 6.74, 3.85], [1.05, 7.3, 6.25], [9.87, 0.69, 8.23], [1.3, 1.69, 2.72], [2.79, 0.32, 1.3], [8.51, 4.9, 8.86], [2.31, 3.38, 8.77], [9.76, 5.82, 4.74], [3.43, 1.67, 4.57], [10.71, 5.57, 2.37], [5.57, 7.25, 6.54], [9.72, 5.27, 0.16], [4.78, 2.64, 8.44], [5.79, 4.73, 3.26], [8.56, 8.86, 3.23], [5.4, 2.83, 4.33], [8.21, 3.21, 0.16], [1.34, 1.22, 9.1], [2.62, 5.92, 8.52], [1.82, 3.16, 4.75], [2.28, 9.99, 9.92], [1.76, 2.48, 0.41], [7.82, 2.02, 8.93], [3.6, 0.23, 8.11], [5.57, 5.07, 5.61], [2.56, 1.82, 6.88], [7.72, 0.83, 0.46], [6.15, 8.76, 3.05], [5.5, 9.72, 6.94], [7.75, 8.31, 7.08], [0.0, 9.69, 9.71], [7.41, 5.88, 0.01], [2.55, 8.01, 4.46], [1.17, 0.88, 5.0], [4.64, 5.1, 7.95], [9.03, 1.93, 2.37], [3.52, 4.62, 4.17], [1.46, 5.78, 4.31], [3.4, 6.25, 5.99], [1.26, 10.32, 7.53], [1.21, 9.33, 1.21], [0.17, 5.68, 8.92], [10.63, 10.62, 2.89], [0.88, 9.44, 5.41], [2.24, 10.25, 3.46], [2.1, 6.72, 2.21], [6.63, 2.29, 2.23], [6.17, 6.67, 1.87], [7.63, 4.0, 4.99], [7.81, 5.93, 6.55], [4.02, 3.93, 10.33], [9.37, 8.12, 5.39], [6.64, 6.29, 8.47], [9.98, 9.19, 7.43], [4.7, 8.77, 4.94], [7.55, 1.71, 4.4], [8.56, 2.15, 6.66], [3.62, 1.43, 10.16], [0.26, 2.09, 6.78], [7.79, 10.69, 7.26], [9.54, 9.3, 0.99], [9.87, 6.64, 7.15], [1.67, 4.08, 2.61], [5.84, 2.29, 10.77], [2.4, 7.71, 10.47], [7.04, 9.7, 5.09], [7.73, 0.01, 2.64], [0.16, 7.34, 0.5], [6.85, 3.81, 7.26], [6.34, 4.15, 9.49], [3.21, 10.41, 5.76], [10.55, 3.4, 1.36], [8.81, 7.09, 1.68], [3.87, 3.61, 6.31], [9.45, 4.23, 6.83], [0.91, 7.9, 8.62], [5.91, 4.39, 0.99], [8.45, 10.19, 9.56], [6.21, 8.51, 8.83]], "Hf": [[5.93, 0.25, 9.22], [3.35, 8.39, 7.75], [8.24, 4.59, 2.42], [10.38, 3.18, 9.23], [3.92, 2.75, 1.98], [10.19, 3.16, 4.37], [1.2, 4.63, 6.69], [6.88, 8.89, 0.61], [8.98, 7.57, 9.47], [7.21, 6.87, 4.35], [9.43, 0.03, 5.19], [10.42, 0.9, 0.46], [5.65, 1.41, 6.39], [0.15, 8.03, 3.32], [4.72, 6.56, 10.32], [5.18, 0.23, 3.56], [1.75, 5.08, 0.14], [3.82, 8.61, 1.92]]}}, "density": {"method": "The volume that VASP's r²SCAN gave after the learned potential's quench.", "known_error": "Against 31 measured amorphous metals it was 3% high on average, and its root-mean-square error in a change was 9%.", "g_per_cm3": 10.6}}